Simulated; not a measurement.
{"formula": "CrTa2O6", "space_group": "C2/m", "property": "refractive index and optical absorption", "method": {"name": "r²SCAN+U by independent particles, moved to HSE06's gap, without excitons, local fields, phonons or spin–orbit coupling", "program": "dft", "known_error": "We have no test on magnets, and in our tests on 54 other crystals with direct gaps over 1.2 eV, it missed the refractive index measured below the gap by 3% on average."}, "notes": ["In a magnet one shift for all transitions is crude, and those within an ion's own shell, which colour many such crystals, are missing.", "The onsets share the error of HSE06's gap. In our tests on 44 magnetic insulators of 3d metals, HSE06 missed the measured gap, mostly an edge of absorption, by 0.7 eV on average, and was usually too wide.", "The remaining notes are on the crystal's structure and ground state.", "In our tests on oxides, the gap in r²SCAN with a U missed measured ones by 0.5 eV on average, and was about as often too wide as too narrow.", "r²SCAN+U can choose the wrong magnetic order, or give one to a crystal that really has none."], "caution": "The crystal's structure or ground state is in some doubt; see the notes after the results.", "structure": {"cell": {"a": 9.839, "b": 3.787, "c": 6.642, "beta": 115.02}, "sites": [["Cr", "2a", 0, 0, 0], ["Ta", "4i", 0.1823, 0, 0.6421], ["O", "4i", 0.014, 0, 0.7052], ["O", "4i", 0.3023, 0, 0.431], ["O", "4i", 0.3466, 0, 0.9045]], "relaxed_in": "r²SCAN+U (U = 1 eV on Cr)", "starting_structure": "a calculated one from the Alexandria database"}, "values": {"refractive_index_at_long_wavelengths": 2.08, "electronic_permittivity": 4.36, "refractive_index_at_589_nm": 2.16, "refractive_index_at_589_nm_by_polarisation": {"at 14° from c": 2.05, "along b": 2.08, "at 39° from a": 2.34}, "birefringence_at_long_wavelengths": 0.222, "birefringence_at_589_nm": 0.293, "abbe_number": 16, "onset_of_direct_absorption_at_1_per_μm_eV": 3.01, "onset_above_band_gap_eV": 0.16, "onset_of_direct_absorption_at_10_per_μm_eV": 3.49, "direct_absorption_at_589_nm_per_μm": 0, "efficiency_of_an_ideal_solar_cell_0.5_μm_thick_by_direct_absorption_percent": 4.7}, "ground_state": {"method": "r²SCAN+U", "program": "dft", "energy_above_hull_meV_per_atom": 72, "magnetic_order": "antiferromagnetic"}, "notes_on_the_results": {"notes": ["Every transition is moved up by 1.30 eV, which makes the least direct gap 2.90 eV, as in HSE06. The band gap in HSE06 is 2.85 eV, and without phonons nothing is absorbed between the two.", "The transition across r²SCAN+U's least direct gap is forbidden or nearly so: its Kane energy 2|p|²/m is under 0.01 eV. No transition at that point up to 3.0 eV higher has a mean Kane energy of 1 eV.", "Some polarisation reaches 1 per μm at 2.92 eV, and at 4.31 eV all of them do, a spread of 1.39 eV. The first polarisation lies at 42° from c and the last at 27° from c, 69° apart.", "Up to 10 eV, the mean ε₂, smoothed by 0.1 eV, has peaks of 1.8 at 3.7 eV, 1.3 at 5.0 eV and 7.2 at 7.8 eV.", "The mean indices, the absorption, its onsets and the efficiency are from n and k averaged over the three principal polarisations, whose permittivities are the eigenvalues of the complex tensor. The electronic permittivity is the mean of those eigenvalues in the static limit, and so needn't be the mean index squared.", "Sunlight (AM1.5G) offers 2.8 mA/cm² above the band gap of 2.85 eV, of which a film 500 nm thick on a mirror, with no reflection at its front, absorbs 2.0 by direct transitions. With only the radiative loss of a perfect absorber with that gap, a film's efficiency would be 4.7%.", "The remaining notes are on the crystal's structure and ground state.", "Another structure of this formula, one from the Materials Project in space group P-1, lies 50 meV per atom below the crystal.", "Another structure of this formula, one from the Materials Project in space group P4_2/mnm, lies 46 meV per atom below the crystal.", "The lowest calculated mixture of competing phases rests on the fitted energy of Cr, with which that metal's compounds are usually off by 0.1 eV for each of its atoms, and seldom by over 0.3. Alloys and other metal-rich compounds of Cr are left out in r²SCAN+U, and one of them might lower the mixture."]}, "run_times": {"this_property": ["HSE06 single point with band energies (18 atoms, 54 k-points, bands at 8 k-points, spin-polarised): 57 s on 16 vCPUs (Intel Xeon).", "r²SCAN+U single point with independent-particle optics (18 atoms, 200 k-points, 157 bands, k·p interpolation between the k-points, spin-polarised): 37 s on 16 vCPUs (AMD EPYC).", "r²SCAN+U single point with independent-particle optics (18 atoms, 200 k-points, 1 k-point for the optics, 56 empty bands, spin-polarised): 37 s on 16 vCPUs (Intel Xeon).", "Together these used 35 vCPU-minutes."]}}